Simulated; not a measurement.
{"formula": "Ni3Ir", "space_group": "Pmm2", "property": "optical response and colour of a metal", "method": {"name": "r²SCAN", "program": "dft", "known_error": "In our tests on 21 metals, its reflectance near 633 nm missed the measured one by 4 percentage points in the median, but by 19 to 28 in copper, TiN and AuAl₂, and in an earlier test by 38 in VN."}, "notes": ["The spectrum is that of independent particles, without local fields or spin–orbit coupling. The free electrons' damping isn't calculated, but taken as 0.1 eV. The transitions between bands are smeared by 0.1 eV, and their lifetimes, which would smooth peaks and dips, are left out.", "A reflectance is a flat surface's at normal incidence, and the colour is that of its mirror reflection in daylight. They and ε are means over polarisations. The film is free-standing and has that mean ε, and the sunlight is AM1.5G. The sphere is far smaller than the wavelength, and a value for a range is a mean over photon energy.", "These are the figures of the magnetic order that is given, and can change much with that order. The plasma energy and colour can be far off if the moments are false.", "The lowest plasmon is taken as the first energy at which ε₁ rises through zero with an ε₂ under 2, or under 5 if that zero is sharp. The strongest peak of energy loss can lie far higher. Over 8 eV ε₁ often grazes zero, so the plasmon can be many eV wide, and another zero could have counted. Its energy hasn't been tested against measurement.", "The remaining notes are on the crystal's structure and ground state.", "r²SCAN can give a metal moments that are too large, or that the real one lacks, and can choose the wrong order."], "structure": {"cell": {"a": 2.587, "b": 4.138, "c": 4.363}, "sites": [["Ni", "1a", 0, 0, 0], ["Ni", "1b", 0, 0.5, 0.328], ["Ni", "1c", 0.5, 0, 0.4915], ["Ir", "1d", 0.5, 0.5, 0.8295]], "relaxed_in": "r²SCAN", "starting_structure": "a calculated one from the Alexandria database"}, "values": {"unscreened_plasma_energy_of_free_electrons_eV": 5.37, "least_unscreened_plasma_energy_over_polarisations_eV": 4.57, "polarisation_of_plasmon_and_onset": "along a", "lowest_plasmon_eV": 22.53, "interband_onset_eV": null, "reflectance_percent": {"450 nm": 68, "550 nm": 69, "633 nm": 70, "650 nm": 70}, "permittivity_at_633_nm": {"ε1": -15, "ε2": 31}, "interband_ε2": {"0.5 eV": 113, "0.75 eV": 68, "1 eV": 55, "1.25 eV": 47, "1.5 eV": 43, "2 eV": 30, "3 eV": 15, "5 eV": 5.2}, "plasmonic_quality_−ε1/ε2_at_633_nm": 0.47, "colour_CIELAB": {"L*": 87, "a*": 0, "b*": 1, "C*": 1}, "sunlight_absorbed_by_an_opaque_piece_percent": 28, "daylight_through_a_10_nm_film_percent": 14, "width_of_hyperbolic_range_eV": 0.0, "absorption_of_a_small_sphere_in_water_um2_per_um3": {"400 to 700 nm": 11, "700 to 1350 nm": 2.9}, "mean_interband_ε2_from_800_to_2500_nm": 60}, "ground_state": {"method": "r²SCAN", "program": "dft", "energy_above_hull_meV_per_atom": 59, "magnetic_order": "ferromagnetic"}, "notes_on_the_results": {"notes": ["The free electrons' plasma energy is 5.37 eV (6.2 along a, 4.6 along b and 5.2 along c). The plasmon is given for light polarised along a, where the crystal conducts best. That polarisation's ε₁ first rises through zero at 9.55 eV, but with an ε₂ of 3.1 that is too damped to count as a plasmon. With such a loss a zero counts only if its width is under a fifth of its energy, and this one's width is more than that energy. The lowest zero that is sharp, or has little loss, is the plasmon at 22.53 eV.", "For light polarised along a, the ε₂ of the transitions between bands is already over 1 at 0.3 eV, the lowest energy that is looked at, so no onset is given. A clear window, in which it stays under 1 just above the plasmon, is looked for only where the plasmon lies under 5 eV.", "The absorption of a small sphere of it in water has no strong, clear peak between 0.5 and 5 eV, but rises to 103 μm² per μm³ by 5 eV. The sphere's plasmon needs ε₁ near −3.5 and a small ε₂.", "The remaining notes are on the crystal's structure and ground state.", "Another structure of this formula, one from Alexandria in space group Pnma, lies 44 meV per atom below the crystal."]}, "run_times": {"this_property": ["r²SCAN single point with independent-particle optics (4 atoms, 4,356 k-points, 2,178-point k-mesh for the optics, 75 bands, k·p interpolation between the k-points, spin-polarised): 2.1 min on 16 vCPUs (Intel Xeon)."]}}